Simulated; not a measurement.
{"material": "amorphous SiO₂/largely crystalline HfO₂ with an oxide layer of 50% Al and 50% Be, at 3.6×10¹⁴ cations/cm²", "family": "thinner and thicker dipole layers between amorphous silica and largely crystalline hafnia", "design": {"dopant": "Be", "codopant": "Al", "share": 50, "cations": 4}, "added_cations_1e14_per_cm2": {"Al": 1.81, "Be": 1.81}, "method": "Learned potentials made this structure. NEP89 quenched the two films, and PET-MAD relaxed them, and then, with every mass set to 25 u, melted the middle of the stack at 5000 K, held it at 3200 K for 4.5 ps, cooled it to 1400 K in 9 ps and then to 100 K, and relaxed it. r²SCAN at 500 eV (PAW, Γ point, dipole correction) then relaxed it for up to 12 steps, towards 0.12 eV/Å. Atoms tagged 0 stayed where the potentials put them, and those tagged 2 moved as one body. The undoped stacks' and crystalline oxides' values were calculated beforehand in the DFT code, with the same PAW files. A threshold shift is the vacuum step of a blank, which is the same stack with a layer of HfO₂, less this stack's. The blank's layer has as many cations as this one. What HSE06 adds to the blank is taken from a blank with eight. No cell was tested for whether bonds still join the silica to the hafnia.", "check_against_measurements": "At this dose the method failed its check. With La, Al and Y, mean shifts from the blank were 0.165 V off, where predicting no shift gives 0.166, though the three came out in the measured order. From the stack with no layer, which wasn't the check's zero, they were 0.05 V off. The measured values were interpolated or scaled from other doses, and the other elements and quantities are unchecked at this one. Measured with Al alone, in other stacks: +40 mV for each 10¹⁴/cm² (Suarez-Segovia et al., IEEE Electron Device Letters), and +0.12 V for 0.56 nm of its oxide (Zheng et al., IEEE Transactions on Electron Devices, 2022). No measured shift was compared for Be.", "limits": "There is no silicon channel, gate metal or fixed charge, and the layer was put at the interface by hand. The potentials have no explicit long-range electrostatics. PET-MAD's energies favour large dipoles more than r²SCAN's do, so it probably exaggerates differences between layers. The slab's free faces can set its gap. The melt's height is fixed by an assumed volume for each oxide, which the added thickness mostly repeats.", "note": "This is one small glass. Its step scatters from glass to glass by 0.6 to 1.2 V, depending on the layer, so only the mean of many is a prediction. A state's shares are as the DFT code divides it among the atoms, and another division would give other shares.", "zero_of_the_shifts": "The blank only adds HfO₂ to HfO₂, which should shift nothing, yet its vacuum step lies 0.21 ± 0.05 V from that of the stack with no layer, for an unknown cause. So the zero of these shifts is unsure by about that much, and those from the blank were mostly more negative than the measured ones.", "threshold_shift_of_all_cells_V": {"mean": 0.135, "standard_error": 0.071, "cells": 126, "mean_from_the_stack_with_no_layer": 0.341}, "r2SCAN": {"vacuum_step_hafnia_less_silica_eV": -1.136, "slab_gap_eV": 4.169, "highest_filled_state_shares": {"Si": 0.02, "O": 0.95, "Hf": 0.01, "Be": 0.01, "Al": 0.01}, "lowest_empty_state_shares": {"Si": 0.0, "O": 0.39, "Hf": 0.61, "Be": 0.0, "Al": 0.0}, "threshold_shift_V": -0.198, "largest_force_left_eV_per_angstrom": 0.064, "dopants": {"Al": {"effective_coordination_number": 3.91, "oxygen_bond_angstrom": 1.789, "share_of_its_oxygens_on_Si": 0.71, "share_of_its_oxygens_on_Hf": 0.29}, "Be": {"effective_coordination_number": 2.82, "oxygen_bond_angstrom": 1.547, "share_of_its_oxygens_on_Si": 0.67, "share_of_its_oxygens_on_Hf": 0.33}}, "Si_O_Si_bridges": 42, "oxygens_on_one_Si": 12, "O_O_bonds": 0}, "structure_from_the_learned_potentials": {"cell_angstrom": [10.5, 10.5, 28.0], "elements": "Si O O Si Si O O O O Si O O O Si O Si O Si O O O O Si O Si Si Si Si O O Si O O O Si Si Si Si O O O O Si O O O Si O O O O O O O O Si O O O O O O O O O Si O Si O Si O Si O O O Hf O O Hf O Hf Hf Hf O O Hf Hf O Hf O O O Hf O Hf O O O O O Hf Hf O O Hf O Hf O O O O O O Hf Hf O O Hf O O O O O Hf O Hf O O O Hf O Hf O O O Hf Hf O O Hf O O O O O O Be Al O O O Be Al", "tags": "011110101110101011011100011100110011010010000101001111111101111000100001212211212121211222211211112122212211112111122122121122222212211212112121111111111", "positions_angstrom": [[6.169, 8.598, 8.752], [0.583, 1.035, 11.915], [10.211, 3.098, 10.124], [9.534, 0.628, 11.766], [8.901, 2.548, 13.93], [3.147, 6.063, 6.993], [4.626, 7.304, 14.416], [7.966, 6.501, 6.25], [5.023, 8.077, 9.815], [6.444, 9.981, 14.018], [8.633, 1.631, 12.641], [3.481, 0.656, 8.413], [7.566, 3.458, 14.044], [1.668, 5.991, 7.683], [5.85, 0.517, 12.931], [1.436, 3.488, 6.384], [4.262, 9.285, 11.905], [1.685, 0.624, 13.087], [7.749, 8.847, 8.944], [0.738, 5.798, 13.561], [5.02, 1.001, 10.479], [2.497, 7.53, 11.277], [9.06, 3.06, 6.73], [9.16, 4.525, 7.374], [2.323, 1.757, 8.6], [1.17, 3.698, 10.685], [7.286, 4.958, 14.541], [1.183, 6.859, 10.553], [2.502, 4.258, 5.371], [5.231, 5.897, 5.593], [8.848, 7.78, 9.76], [10.164, 3.528, 13.84], [0.892, 1.212, 9.122], [1.892, 6.64, 9.163], [5.706, 7.053, 13.251], [1.147, 4.232, 13.649], [6.396, 6.218, 6.737], [4.082, 7.891, 11.12], [6.425, 4.864, 7.674], [9.197, 1.808, 7.763], [6.647, 8.478, 13.201], [5.918, 7.503, 7.593], [6.14, 3.351, 7.097], [2.119, 2.193, 7.048], [5.834, 2.175, 8.167], [2.406, 3.017, 9.743], [3.899, 4.96, 6.02], [4.887, 6.722, 11.934], [10.445, 3.09, 5.789], [4.702, 3.563, 6.348], [3.76, 5.793, 16.953], [3.185, 0.98, 12.506], [0.778, 5.309, 10.803], [1.684, 3.556, 12.249], [6.991, 6.06, 13.352], [4.555, 0.377, 11.914], [5.969, 5.07, 15.402], [9.032, 0.723, 10.218], [7.493, 2.953, 6.215], [4.554, 8.245, 16.95], [8.043, 7.395, 11.098], [10.417, 7.908, 10.431], [2.039, 4.152, 14.999], [9.209, 6.753, 8.581], [0.376, 6.528, 6.763], [5.028, 0.92, 8.831], [9.308, 9.604, 12.315], [9.854, 1.72, 9.246], [5.696, 10.062, 8.331], [9.309, 6.097, 7.133], [1.32, 4.409, 7.744], [4.139, 8.484, 15.399], [7.364, 10.094, 20.811], [3.803, 0.373, 17.136], [2.111, 2.358, 22.577], [5.615, 3.73, 21.102], [9.172, 3.476, 18.967], [2.176, 8.647, 18.712], [3.866, 6.313, 22.204], [1.92, 6.156, 18.521], [2.114, 3.728, 21.104], [5.661, 10.068, 17.425], [9.114, 8.98, 21.104], [7.45, 8.9, 17.052], [5.617, 5.168, 22.628], [7.307, 2.173, 18.496], [0.246, 7.421, 18.335], [7.363, 7.568, 20.62], [0.366, 6.315, 22.204], [0.362, 7.567, 20.62], [9.114, 7.609, 22.577], [5.662, 8.763, 19.04], [1.922, 9.948, 17.125], [5.616, 10.418, 22.627], [2.125, 4.577, 16.98], [5.603, 0.976, 18.872], [0.312, 3.347, 16.919], [8.954, 6.22, 18.285], [2.111, 7.608, 22.579], [0.452, 0.793, 16.736], [2.114, 8.979, 21.106], [7.366, 6.315, 22.204], [3.859, 7.567, 20.621], [5.252, 9.714, 15.12], [0.364, 1.065, 22.202], [0.364, 10.092, 20.814], [0.332, 2.036, 18.526], [7.4, 3.728, 17.114], [1.976, 0.863, 18.75], [8.657, 5.502, 15.285], [0.36, 2.316, 20.618], [5.791, 6.213, 18.439], [1.436, 1.445, 14.433], [9.22, 4.594, 17.187], [7.394, 7.586, 18.57], [9.114, 10.418, 22.628], [3.858, 2.316, 20.618], [5.404, 4.594, 17.233], [0.366, 4.844, 20.815], [2.115, 10.417, 22.628], [2.068, 3.425, 18.875], [5.612, 2.36, 22.573], [0.072, 8.842, 16.921], [3.782, 7.139, 18.496], [2.117, 5.167, 22.629], [3.865, 1.066, 22.202], [9.112, 2.36, 22.573], [3.865, 4.843, 20.814], [5.612, 7.609, 22.576], [9.115, 3.73, 21.102], [9.294, 1.684, 15.261], [7.365, 1.066, 22.2], [3.864, 10.092, 20.814], [7.055, 0.952, 16.832], [3.835, 3.258, 17.01], [5.614, 8.98, 21.103], [3.751, 1.945, 18.543], [7.36, 2.319, 20.617], [5.585, 3.46, 18.974], [8.852, 10.433, 16.531], [9.116, 5.168, 22.628], [9.134, 8.6, 19.085], [7.365, 4.845, 20.812], [2.622, 8.911, 15.504], [1.336, 9.56, 13.294], [9.033, 0.967, 18.366], [0.006, 8.961, 13.247], [8.361, 8.096, 12.645], [7.866, 10.134, 14.677], [0.334, 6.026, 16.484], [9.606, 7.807, 13.893], [0.398, 1.748, 15.484], [10.21, 6.398, 14.81]]}, "structure_after_r2SCAN": {"cell_angstrom": [10.5, 10.5, 28.0], "elements": "Si O O Si Si O O O O Si O O O Si O Si O Si O O O O Si O Si Si Si Si O O Si O O O Si Si Si Si O O O O Si O O O Si O O O O O O O O Si O O O O O O O O O Si O Si O Si O Si O O O Hf O O Hf O Hf Hf Hf O O Hf Hf O Hf O O O Hf O Hf O O O O O Hf Hf O O Hf O Hf O O O O O O Hf Hf O O Hf O O O O O Hf O Hf O O O Hf O Hf O O O Hf Hf O O Hf O O O O O O Be Al O O O Be Al", "tags": "011110101110101011011100011100110011010010000101001111111101111000100001212211212121211222211211112122212211112111122122121122222212211212112121111111111", "positions_angstrom": [[6.169, 8.598, 8.752], [0.466, 0.994, 11.921], [10.191, 3.101, 10.11], [9.422, 0.59, 11.755], [8.761, 2.501, 13.908], [3.147, 6.063, 6.993], [4.486, 7.248, 14.404], [7.966, 6.501, 6.25], [5.013, 8.084, 9.81], [6.294, 9.933, 14.035], [8.495, 1.582, 12.616], [3.481, 0.656, 8.413], [7.427, 3.415, 14.026], [1.668, 5.991, 7.683], [5.721, 0.511, 12.979], [1.436, 3.488, 6.384], [4.228, 9.274, 11.89], [1.577, 0.545, 13.061], [7.749, 8.847, 8.944], [0.604, 5.744, 13.601], [4.986, 0.992, 10.486], [2.454, 7.558, 11.261], [9.06, 3.06, 6.73], [9.16, 4.525, 7.374], [2.323, 1.757, 8.6], [1.142, 3.697, 10.689], [7.139, 4.906, 14.547], [1.158, 6.862, 10.542], [2.502, 4.258, 5.371], [5.231, 5.897, 5.593], [8.824, 7.763, 9.764], [10.032, 3.464, 13.79], [0.892, 1.212, 9.122], [1.892, 6.64, 9.163], [5.583, 7.011, 13.254], [1.014, 4.179, 13.663], [6.396, 6.218, 6.737], [4.042, 7.889, 11.093], [6.425, 4.864, 7.674], [9.197, 1.808, 7.763], [6.514, 8.444, 13.194], [5.918, 7.503, 7.593], [6.14, 3.351, 7.097], [2.119, 2.193, 7.048], [5.834, 2.175, 8.167], [2.386, 3.02, 9.75], [3.899, 4.96, 6.02], [4.809, 6.7, 11.91], [10.445, 3.09, 5.789], [4.702, 3.563, 6.348], [3.586, 5.705, 16.97], [3.065, 0.93, 12.463], [0.766, 5.31, 10.795], [1.598, 3.532, 12.265], [6.869, 6.024, 13.368], [4.471, 0.371, 11.909], [5.826, 5.014, 15.417], [9.001, 0.717, 10.188], [7.493, 2.953, 6.215], [4.392, 8.154, 16.945], [7.996, 7.352, 11.083], [10.384, 7.902, 10.434], [1.871, 4.057, 15.03], [9.209, 6.753, 8.581], [0.376, 6.528, 6.763], [5.028, 0.92, 8.831], [9.182, 9.564, 12.304], [9.854, 1.72, 9.246], [5.696, 10.062, 8.331], [9.309, 6.097, 7.133], [1.32, 4.409, 7.744], [3.98, 8.414, 15.398], [7.178, 9.96, 20.836], [3.636, 0.291, 17.156], [1.924, 2.225, 22.602], [5.428, 3.596, 21.126], [8.979, 3.376, 18.992], [2.004, 8.544, 18.705], [3.68, 6.18, 22.229], [1.746, 6.056, 18.549], [1.928, 3.595, 21.129], [5.492, 9.977, 17.448], [8.927, 8.846, 21.129], [7.287, 8.819, 17.084], [5.431, 5.035, 22.653], [7.129, 2.079, 18.515], [0.074, 7.337, 18.349], [7.176, 7.434, 20.645], [0.18, 6.182, 22.229], [0.175, 7.434, 20.645], [8.928, 7.476, 22.602], [5.47, 8.65, 19.055], [1.75, 9.869, 17.135], [5.43, 10.285, 22.652], [1.954, 4.49, 17.012], [5.432, 0.869, 18.901], [0.13, 3.308, 16.98], [8.774, 6.132, 18.304], [1.925, 7.475, 22.604], [0.294, 0.733, 16.732], [1.927, 8.846, 21.13], [7.18, 6.181, 22.228], [3.673, 7.434, 20.646], [5.095, 9.645, 15.123], [0.178, 0.932, 22.227], [0.178, 9.959, 20.839], [0.16, 1.952, 18.543], [7.223, 3.637, 17.132], [1.794, 0.758, 18.765], [8.51, 5.434, 15.3], [0.174, 2.183, 20.643], [5.627, 6.113, 18.432], [1.316, 1.338, 14.422], [9.032, 4.514, 17.214], [7.219, 7.489, 18.596], [8.928, 10.284, 22.652], [3.671, 2.183, 20.643], [5.232, 4.503, 17.238], [0.18, 4.71, 20.84], [1.929, 10.284, 22.653], [1.894, 3.313, 18.909], [5.425, 2.226, 22.598], [-0.109, 8.777, 16.944], [3.616, 7.048, 18.504], [1.931, 5.033, 22.654], [3.678, 0.932, 22.227], [8.925, 2.226, 22.598], [3.678, 4.71, 20.839], [5.426, 7.476, 22.601], [8.928, 3.597, 21.127], [9.148, 1.633, 15.24], [7.179, 0.933, 22.225], [3.677, 9.959, 20.839], [6.882, 0.868, 16.855], [3.658, 3.17, 17.034], [5.427, 8.847, 21.128], [3.581, 1.846, 18.561], [7.173, 2.186, 20.642], [5.4, 3.356, 18.986], [8.683, 10.351, 16.551], [8.929, 5.035, 22.652], [8.958, 8.496, 19.109], [7.179, 4.712, 20.837], [2.462, 8.841, 15.508], [1.23, 9.479, 13.246], [8.865, 0.879, 18.373], [-0.113, 8.898, 13.22], [8.23, 8.059, 12.643], [7.712, 10.069, 14.703], [0.163, 5.98, 16.51], [9.478, 7.759, 13.886], [0.24, 1.598, 15.432], [10.061, 6.349, 14.832]]}, "run_times": ["melt and quench of 2 cells with the learned potential PET-MAD, 64 runs (153 atoms): 2,022 to 5,559 s each on 4 vCPUs (AMD EPYC, Intel Xeon).", "r²SCAN relaxation, 128 runs (153 atoms): 87 to 717 s each on 16 vCPUs (AMD EPYC, Intel Xeon).", "HSE06 single point, 4 runs (153 atoms): 352 to 826 s each on 16 vCPUs (AMD EPYC, Intel Xeon)."]}